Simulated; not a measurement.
{"what": "The least recoil energy that knocks O off a surface, as in sputtering and in the ion step of plasma atomic layer etching", "surface": "fluorinated bixbyite Y₂O₃(111), with 3.1 bridging F per nm²", "kick": "It's given to the O atom, 25° from the outward normal, towards one azimuth that was drawn at random from those with no atom straight ahead.", "series": "Other records change the material, its ending, the modifier, its coverage, the kicked atoms or the angle.", "method": "Born–Oppenheimer molecular dynamics in plane-wave PAW DFT, with r²SCAN in VASP, a cutoff of 400 eV and no dipole correction. It has Γ alone, Gaussian smearing of 0.08 eV, whose free energy it follows, and the PAW files F, O and Y_sv.", "search": "The kicked atoms are given one common velocity, and the rest start still, at 0 K. Velocity Verlet moves them on VASP's forces, with no thermostat and a time step that keeps each move under about 0.1 Å. As bonds stretch, the electrons are solved again from spin-polarised starts, and a lower state is taken. A trial near the threshold then goes back to about where that state became the lower. The energy that it still gains is added to the outward motion of the kicked atoms and their ligands. A trial ends once the leading atom has turned back, or has come clear, with whatever it carries, by 2.5 Å more than the covalent radii's sum and at least 4 Å, or by 0.8 Å less once it's over the whole slab and pulled by under 0.2 eV/Å. One that does neither in 1.6 ps or 700 steps, or that nears the slab's next image, counts as not leaving. One that is clear counts as leaving if it has energy to spare. That is its kinetic energy along the normal, less the binding that remains and the numerical drift of the total energy, of which a hot molecule, or one with atoms that weren't kicked, is charged only its rise's share. The binding comes from the slab and the fragment calculated apart, each neutral and as it stands. Kicks are tried until one that takes it off and one that doesn't lie within 6%. That assumes that a stronger kick never does less, which can fail where the atom runs into others or can take them with it. Where that seemed likely, a weaker kick was tried too.", "limits": "This is one site and one direction, and counts only the first flight. What leaves is taken to be neutral, and the electrons stay in their lowest state that was found. Their total spin is free to change, which a real flight may be too quick for, and would then cost more. There are no vibrations, which would spread the threshold, and no spin–orbit coupling, which would lower it for a heavy open-shell atom. It isn't the ion energy at which sputtering begins, since an ion passes on only part of its energy, and that has to be turned outwards.", "check_against_measurements": "Three thresholds in r²SCAN were checked against electron-beam damage. A threshold's largest part is the energy to free an atom, which was checked by 24 elements' cohesive energies, without zero-point or spin–orbit terms. In r²SCAN those are a mean of 0.36 eV (6%) off, and the differences between elements 0.51 eV (25%), of which 94% have the right sign. The three thresholds meet the marks that were set beforehand, and those differences miss theirs, of 20%. Neither check has a surface of this sort, so it's unchecked.", "slab": "Y₄₈F₁₂O₆₆, over 194 Å². The slab was cut from the bulk crystal, with 3 trilayers, of which the lowest is held. Some of the top layer's O were each exchanged for two F, at places that were sought with the learned potential PET-MAD and ranked in r²SCAN+rVV10. Its back has the same ending, which is held too. Its lattice is r²SCAN+rVV10's, from our DFT code. Its free atoms were relaxed in r²SCAN in VASP, to a largest force of 0.02 eV/Å.", "threshold_in_r²SCAN": {"eV": 12.1, "between_eV": [11.74, 12.39], "found": "where the spare energy vanishes, by interpolation", "the_O_leaves_just_above_it_as": "O", "ratio_to_the_frozen_removal_energy": 1.25, "note": "After a kick of 11.74 eV, O comes clear, but too slowly along the normal to get away. It then still has 1.3 eV of sideways motion, and wasn't followed further, so it might bounce off, and a kick under this threshold remove it in the end."}, "the_kicked_atoms": {"about": "In r²SCAN, before the kick. Bonds are judged by distance, up to 1.25 times the covalent radii's sum, but none is counted between a compound's cations, and only one for an H on a non-metal. Bader's charges scatter by about 0.1 e between like atoms.", "kicked_mass_Da": 16.0, "depth_of_the_O_under_the_highest_atom_Å": 0.55, "bonds_to_the_rest_Å": {"O–Y": [2.2, 2.21, 2.22]}, "Bader_charges_e": {"the_kicked_O": -1.45, "mean_of_the_atoms_that_hold_it": {"Y": 2.22}}, "the_slab's_gap_on_these_k_points_eV": 4.38}, "frozen_removal_energy": {"about": "The energy to take the kicked atoms far away with every atom frozen, theirs and the slab's, as single points on the r²SCAN structure. The slab and the free atoms are each neutral, and each the lowest that a few starting spins led to. The other methods start from r²SCAN's electronic states, and only rVV10 has long-range dispersion. Nothing relaxes, so it's more than a desorption energy.", "eV": {"r²SCAN": 9.63, "r²SCAN+rVV10": 9.7, "PBEsol": 9.94, "RPBE": 9.11, "HSE06": 9.3}, "the_methods": "agree that it costs energy", "spread_eV": 0.83, "spread_%_of_r²SCAN's": 8.7, "moments_in_r²SCAN_μB": {"free O": 2, "the slab that is left": 0.0}}, "trials_in_r²SCAN": [{"kick_eV": 11.74, "outcome": "O comes clear, but would fall back", "after_fs": 83, "steps_calculated": 65, "highest_rise_Å": 4.43, "kinetic_energy_along_the_normal_eV": 0.66, "spare_eV": -0.31, "drift_of_the_total_energy_%_of_the_kick": -0.6}, {"kick_eV": 12.39, "outcome": "O leaves", "after_fs": 71, "steps_calculated": 62, "highest_rise_Å": 4.42, "kinetic_energy_along_the_normal_eV": 1.22, "binding_that_remains_eV": 0.91, "spare_eV": 0.29, "gained_by_changes_of_spin_state_eV": 0.03, "drift_of_the_total_energy_%_of_the_kick": 0.1}, {"kick_eV": 13.11, "outcome": "O leaves", "after_fs": 65, "steps_calculated": 65, "highest_rise_Å": 4.46, "kinetic_energy_along_the_normal_eV": 1.85, "binding_that_remains_eV": 0.95, "spare_eV": 0.86, "drift_of_the_total_energy_%_of_the_kick": 0.3}, {"kick_eV": 15.21, "outcome": "O leaves", "after_fs": 51, "steps_calculated": 58, "highest_rise_Å": 4.41, "kinetic_energy_along_the_normal_eV": 3.67, "binding_that_remains_eV": 0.99, "spare_eV": 2.64, "drift_of_the_total_energy_%_of_the_kick": 0.2}], "the_slowest_flight_that_left": {"about": "In r²SCAN, after the kick of 12.39 eV. The rise, the kinetic energy and the pull are along the normal, for the centre of mass of the kicked atoms with any ligands that hung on them, less any that have broken away. Their moment is that within the PAW spheres, which hold only part of it.", "columns": ["fs", "rise_Å", "kinetic_energy_eV", "the_cell's_potential_energy_eV", "pull_back_eV_per_Å", "moment_μB"], "rows": [[5.21, 0.57, 9.41, 0.94, 2.64, 0.0], [9.95, 1.05, 7.72, 2.69, 4.24, 0.0], [15.21, 1.52, 5.58, 4.77, 4.59, 0.0], [22.26, 2.05, 3.86, 6.4, 2.56, 0.73], [30.25, 2.55, 2.8, 7.41, 1.64, 0.9], [39.08, 3.03, 2.13, 8.08, 1.17, 0.97], [50.1, 3.55, 1.65, 8.64, 0.72, 1.06], [61.94, 4.05, 1.36, 9.04, 0.47, 1.13]], "hardest_pull_eV_per_Å": 4.66, "at_a_rise_of_Å": 1.45, "as_O_comes_clear": {"angle_from_the_normal_deg": 48, "kinetic_energy_of_its_sideways_motion_eV": 1.48, "kinetic_energy_of_the_slab_eV": 0.54, "largest_move_of_an_atom_of_the_slab_Å": 0.43}}, "least_energy_of_a_particle_that_could_give_the_kick": {"about": "By the kinematics of one elastic head-on collision, from the r²SCAN threshold. They hold only for one direct hit from behind the atom, as by an electron that has crossed a thin foil, and aren't thresholds for a plasma's ions.", "an_ion_eV": {"He": 18.9, "Ne": 12.2, "Ar": 14.8, "Kr": 22.4, "Xe": 31.2}, "an_electron_keV": 81.6}, "tests_of_the_method": {"The frozen removal energy in r²SCAN on a shifted 2×2 mesh": {"eV": 9.66, "difference_eV": 0.03, "difference_%": 0.3}}, "structure": {"about": "In Å, with atoms counted from 0.", "cell": [[14.966, 0.0, 0.0], [-7.483, 12.961, 0.0], [0.0, 0.0, 22.6]], "symbols": ["F", "F", "F", "F", "F", "F", "O", "O", "O", "O", "O", "O", "O", "O", "O", "Y", "Y", "Y", "Y", "Y", "Y", "Y", "Y", "Y", "Y", "Y", "Y", "Y", "Y", "Y", "Y", "O", "O", "O", "O", "O", "O", "O", "O", "O", "O", "O", "O", "O", "O", "O", "O", "O", "O", "O", "O", "O", "O", "O", "O", "Y", "Y", "Y", "Y", "Y", "Y", "Y", "Y", "Y", "Y", "Y", "Y", "Y", "Y", "Y", "Y", "O", "O", "O", "O", "O", "O", "O", "O", "O", "O", "O", "O", "O", "O", "O", "O", "O", "O", "O", "O", "O", "O", "O", "O", "Y", "Y", "Y", "Y", "Y", "Y", "Y", "Y", "Y", "Y", "Y", "Y", "Y", "Y", "Y", "Y", "O", "O", "O", "O", "O", "O", "O", "O", "O", "F", "F", "F", "F", "F", "F"], "positions": [[12.923, 3.493, 2.0], [4.047, 0.017, 2.001], [5.474, 9.456, 2.006], [1.732, 9.696, 2.212], [-1.782, 9.61, 2.212], [0.049, 6.609, 2.212], [3.622, 6.319, 2.573], [0.197, 12.935, 2.573], [-3.82, 6.661, 2.574], [9.258, 3.16, 2.781], [5.593, 3.358, 2.781], [7.597, 6.435, 2.781], [10.936, 0.109, 2.799], [2.113, 3.43, 2.799], [9.4, 9.412, 2.8], [-1.974, 5.538, 3.064], [-1.698, 11.896, 3.064], [3.67, 8.48, 3.064], [5.602, 5.561, 3.154], [7.346, 2.067, 3.154], [9.499, 5.325, 3.154], [11.31, 2.242, 3.223], [3.773, 2.04, 3.223], [7.366, 8.671, 3.223], [0.0, 8.638, 3.348], [1.764, 5.469, 3.401], [-3.626, 8.694, 3.401], [1.86, 11.75, 3.402], [5.291, 12.004, 3.497], [0.272, 2.369, 3.498], [-5.563, 11.536, 3.499], [13.347, 1.215, 3.743], [1.866, 0.789, 3.745], [7.237, 10.947, 3.746], [-0.263, 4.499, 4.07], [-3.451, 10.934, 4.072], [3.713, 10.479, 4.072], [5.409, 7.783, 4.095], [11.52, 4.381, 4.097], [5.519, 0.789, 4.097], [1.77, 7.746, 4.28], [-0.112, 10.617, 4.281], [-1.658, 7.552, 4.281], [9.165, 5.408, 5.305], [7.586, 2.315, 5.306], [5.697, 5.23, 5.305], [11.039, 1.946, 5.465], [3.651, 2.423, 5.466], [7.758, 8.583, 5.465], [-4.039, 8.619, 5.626], [2.035, 5.15, 5.625], [2.003, 12.145, 5.626], [-5.749, 11.67, 5.728], [5.5, 12.099, 5.726], [0.248, 2.142, 5.727], [10.99, 4.209, 6.194], [5.636, 1.334, 6.194], [5.823, 7.409, 6.193], [2.117, 0.934, 6.113], [13.096, 1.361, 6.112], [7.236, 10.656, 6.113], [7.483, 4.318, 6.357], [-3.741, 10.794, 6.312], [3.738, 10.8, 6.312], [0.003, 4.319, 6.312], [9.329, 7.307, 6.474], [3.971, 4.422, 6.474], [9.149, 1.224, 6.474], [-2.116, 7.695, 6.52], [0.242, 10.941, 6.519], [1.874, 7.277, 6.52], [-1.741, 9.92, 6.898], [-0.24, 6.488, 6.898], [1.982, 9.505, 6.898], [5.484, 9.46, 7.013], [4.03, 0.014, 7.014], [12.936, 3.477, 7.013], [11.309, 6.213, 7.184], [3.928, 6.683, 7.184], [7.213, 0.056, 7.185], [5.791, 3.22, 7.389], [7.378, 6.332, 7.389], [9.28, 3.4, 7.39], [1.65, 1.093, 8.356], [7.608, 10.981, 8.356], [13.192, 0.876, 8.356], [9.448, 7.85, 8.569], [3.442, 4.253, 8.569], [9.56, 0.849, 8.57], [3.76, 11.123, 8.544], [-4.031, 10.65, 8.545], [0.273, 4.14, 8.544], [0.228, 10.649, 8.86], [-1.856, 7.83, 8.861], [1.628, 7.435, 8.861], [-1.936, 10.042, 9.131], [-0.247, 6.258, 9.131], [2.185, 9.614, 9.132], [5.624, 9.851, 9.228], [-3.863, 12.901, 9.229], [-1.76, 3.16, 9.228], [-7.482, 12.957, 9.289], [0.118, 12.915, 9.427], [-3.763, 6.6, 9.427], [3.646, 6.398, 9.427], [7.624, 6.571, 9.547], [5.461, 3.312, 9.547], [9.365, 3.068, 9.547], [11.306, 0.148, 9.586], [9.182, 9.71, 9.587], [1.963, 3.091, 9.586], [-1.925, 12.168, 9.837], [-2.095, 5.204, 9.836], [4.021, 8.54, 9.837], [9.383, 5.28, 9.911], [7.367, 2.19, 9.911], [5.699, 5.482, 9.911], [3.807, 1.967, 10.09], [7.285, 8.676, 10.09], [11.358, 2.308, 10.09], [-0.054, 2.032, 10.436], [-5.692, 11.985, 10.436], [5.748, 11.893, 10.436], [2.017, 12.07, 10.635], [-3.988, 8.66, 10.638], [1.97, 5.175, 10.635]], "held_atoms": [0, 1, 2, 3, 4, 5, 6, 7, 8, 9, 10, 11, 12, 13, 14, 15, 16, 17, 18, 19, 20, 21, 22, 23, 24, 25, 26, 27, 28, 29, 30, 31, 32, 33, 34, 35, 36, 37, 38, 39, 40, 41, 42], "kicked_atoms": [117], "direction_of_the_kick": [-0.123, 0.404, 0.906], "moves_of_over_0.2_Å_by_the_end_of_the_trial_at_12.39_eV": {"O 83": [0.12, 0.06, 0.22], "O 87": [0.06, -0.2, 0.2], "Y 110": [-0.09, 0.11, 0.28], "O 117": [-1.11, 3.06, 4.42], "F 125": [-0.21, 0.26, -0.26]}}, "run_times": ["r²SCAN relaxation in VASP (126 atoms): 1,563 s on 32 vCPUs (Intel Xeon).", "single point in VASP (r²SCAN), 8 runs (125 to 126 atoms): 244 to 2,538 s each on 32 vCPUs (AMD EPYC, Intel Xeon).", "single points of a free atom or molecule in VASP, in several spin states (r²SCAN) (1 atoms): 37 s on 16 vCPUs (AMD EPYC).", "a leg of a r²SCAN trajectory in VASP, 22 runs (126 atoms): 3,646 to 13,827 s each on 32 vCPUs (AMD EPYC, Intel Xeon).", "single points in VASP (r²SCAN, r²SCAN+rVV10, PBEsol, RPBE), 2 runs (125 to 126 atoms): 549 to 574 s each on 32 vCPUs (AMD EPYC).", "single points of a free atom or molecule in VASP, in several spin states (r²SCAN, r²SCAN+rVV10, PBEsol, RPBE) (1 atoms): 45 s on 16 vCPUs (AMD EPYC).", "r²SCAN single point in VASP, with Bader's charges by critic2 (126 atoms): 389 s on 32 vCPUs (AMD EPYC).", "single points in VASP (r²SCAN, HSE06), 2 runs (125 to 126 atoms): 1,954 to 1,959 s each on 32 vCPUs (Intel Xeon).", "single points of a free atom or molecule in VASP, in several spin states (r²SCAN, HSE06) (1 atoms): 55 s on 16 vCPUs (AMD EPYC)."]}